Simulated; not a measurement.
{"material": "amorphous SiO₂/largely crystalline HfO₂ with an oxide layer of 75% Y and 25% Sr", "family": "dipole layers between amorphous silica and largely crystalline hafnia", "design": {"dopant": "Sr", "codopant": "Y", "share": 75}, "added_cations_1e14_per_cm2": {"Sr": 1.81, "Y": 5.44}, "method": "Learned potentials made this structure. NEP89 quenched the two films, and PET-MAD relaxed them, and then, with every mass set to 25 u, melted the middle of the stack at 5000 K, held it at 3200 K for 4.5 ps, cooled it to 1400 K in 9 ps and then to 100 K, and relaxed it. r²SCAN at 500 eV (PAW, Γ point, dipole correction) then relaxed it for up to 12 steps, towards 0.12 eV/Å. Atoms tagged 0 stayed where the potentials put them, and those tagged 2 moved as one body. The undoped stacks' and crystalline oxides' values were calculated beforehand in the DFT code, with the same PAW files. A threshold shift is the vacuum step of a blank, which is the same stack with a layer of HfO₂, less this stack's.", "check_against_measurements": "This method missed its check: for six elements, differences between mean shifts were 0.32 V off, where 0.25 was allowed and predicting no change gives 0.44. That supports a large change's direction, and not its size. The other quantities are unchecked. Measured with Sr alone, in other stacks: the most negative of five caps of unknown dose (Kirsch et al., Applied Physics Letters, 2008), whose shifts were 0.25 to 0.6 V in size (Sivasubramani et al., VLSI Symposium 2007). Measured with Y alone, in other stacks: −0.14 V for 0.1 nm of its oxide, and −0.22 V for 0.7 nm (Zheng et al., IEEE Transactions on Electron Devices, 2022).", "limits": "There is no silicon channel, gate metal or fixed charge, and the layer was put at the interface by hand. The potentials have no explicit long-range electrostatics. PET-MAD's energies favour large dipoles more than r²SCAN's do, so it probably exaggerates differences between layers. The slab's free faces can set its gap. The melt's height is fixed by an assumed volume for each oxide, which the added thickness mostly repeats.", "note": "This is one small glass. Its step scatters from glass to glass by 0.6 to 1.2 V, depending on the layer, so only the mean of many is a prediction. A state's shares are as the DFT code divides it among the atoms, and another division would give other shares.", "zero_of_the_shifts": "The blank only adds HfO₂ to HfO₂, which should shift nothing, yet its vacuum step lies 0.26 ± 0.05 V from that of the stack with no layer, for an unknown cause. So the zero of these shifts is unsure by about that much, and those from the blank were mostly more negative than the measured ones.", "threshold_shift_of_all_cells_V": {"mean": -0.587, "standard_error": 0.08, "cells": 128, "mean_from_the_stack_with_no_layer": -0.322}, "r2SCAN": {"vacuum_step_hafnia_less_silica_eV": -1.228, "slab_gap_eV": 3.638, "highest_filled_state_shares": {"O": 0.94, "Si": 0.04, "Hf": 0.01, "Y": 0.0, "Sr": 0.0}, "lowest_empty_state_shares": {"O": 0.39, "Si": 0.0, "Hf": 0.61, "Y": 0.0, "Sr": 0.0}, "threshold_shift_V": 0.681, "largest_force_left_eV_per_angstrom": 0.049, "dopants": {"Sr": {"effective_coordination_number": 5.71, "oxygen_bond_angstrom": 2.555, "share_of_its_oxygens_on_Si": 0.55, "share_of_its_oxygens_on_Hf": 0.73}, "Y": {"effective_coordination_number": 5.52, "oxygen_bond_angstrom": 2.267, "share_of_its_oxygens_on_Si": 0.52, "share_of_its_oxygens_on_Hf": 0.61}}, "Si_O_Si_bridges": 40, "oxygens_on_one_Si": 16, "O_O_bonds": 0}, "structure_from_the_learned_potentials": {"cell_angstrom": [10.5, 10.5, 29.0], "elements": "O O Si Si O O O O O Si O O O Si Si Si O O Si O Si O O Si O Si O Si O O O O O O O Si Si O Si O Si Si Si O O O Si Si O Si O O O O Si O O Si O O O O O O Si O O O O O Si O Hf O O O O Hf Hf Hf O O O O O Hf O Hf O Hf O O O O Hf Hf O O Hf O O O Hf Hf Hf O O O O Hf O O Hf O O Hf Hf O O O O O O O O Hf O Hf O O O O Hf O O O Hf Hf O Hf O O Hf O O O O O O Y Sr O Y O O O O Y Sr O Y Y Y", "tags": "0101110001010011111010110011101101100000001000010100000110111011010100112212122211112121211122221212111212221122211211221221111211121221222112121111111111111111111", "positions_angstrom": [[4.548, 9.423, 6.178], [9.935, 3.488, 9.223], [1.286, 8.733, 8.787], [0.44, 2.239, 9.758], [2.91, 3.776, 12.977], [4.101, 2.742, 10.856], [8.358, 1.677, 8.348], [8.595, 7.397, 7.641], [8.01, 4.345, 7.453], [4.051, 6.631, 10.151], [7.079, 8.586, 5.688], [2.129, 1.457, 12.315], [4.397, 6.359, 8.565], [4.321, 5.8, 7.068], [5.932, 7.109, 12.458], [4.036, 9.358, 13.603], [9.768, 8.706, 12.584], [10.146, 3.17, 15.298], [7.939, 0.719, 13.334], [0.946, 1.65, 8.33], [9.264, 7.339, 9.133], [2.76, 8.645, 8.099], [5.978, 1.421, 9.59], [1.681, 5.939, 16.276], [8.089, 6.135, 5.462], [7.242, 4.876, 6.109], [2.91, 9.478, 12.365], [4.381, 1.698, 9.649], [5.212, 8.502, 12.9], [6.336, 0.711, 5.206], [5.868, 6.123, 13.746], [4.068, 8.263, 10.304], [6.229, 2.314, 7.245], [4.486, 3.424, 15.057], [2.284, 2.195, 15.311], [0.662, 1.818, 6.719], [0.393, 9.435, 6.112], [3.767, 2.085, 8.18], [6.037, 2.273, 5.648], [2.039, 2.406, 6.143], [8.977, 3.139, 7.917], [6.831, 1.205, 8.246], [3.166, 9.475, 10.752], [0.237, 0.528, 5.813], [6.647, 10.227, 7.625], [4.456, 2.57, 5.507], [3.451, 2.866, 6.762], [8.455, 8.808, 11.646], [1.895, 8.942, 5.67], [2.683, 2.788, 11.697], [9.952, 2.892, 6.634], [6.951, 3.549, 5.136], [3.434, 4.455, 7.045], [9.718, 8.455, 5.519], [8.378, 7.651, 6.054], [2.642, 6.01, 10.534], [1.67, 3.176, 10.388], [3.227, 8.516, 6.525], [8.831, 8.643, 10.04], [8.469, 4.816, 14.009], [3.707, 0.312, 10.094], [3.613, 6.975, 6.198], [2.846, 6.883, 16.86], [5.275, 6.289, 11.196], [6.135, 9.835, 6.128], [9.104, 6.005, 9.946], [0.512, 7.299, 8.963], [0.104, 4.225, 12.223], [0.296, 9.447, 7.725], [5.799, 5.492, 6.502], [2.905, 3.532, 14.604], [1.573, 9.371, 10.256], [1.361, 0.115, 22.334], [5.196, 8.869, 21.855], [7.819, 6.97, 16.316], [10.493, 0.119, 23.807], [1.031, 7.114, 20.163], [9.198, 1.865, 23.434], [1.361, 7.115, 22.333], [9.198, 8.863, 23.437], [9.611, 1.071, 13.656], [7.336, 10.414, 14.544], [6.426, 0.151, 20.159], [3.63, 1.977, 18.297], [5.241, 7.118, 23.813], [4.847, 5.605, 19.762], [8.053, 0.115, 23.863], [1.332, 5.269, 19.384], [2.473, 1.865, 22.05], [7.575, 6.98, 18.298], [7.26, 3.86, 16.201], [0.816, 1.579, 17.907], [10.494, 7.118, 23.808], [8.053, 3.616, 23.861], [3.946, 8.864, 23.438], [6.61, 7.115, 22.339], [9.021, 8.25, 18.668], [10.446, 5.371, 21.85], [2.419, 0.383, 18.53], [7.721, 1.865, 22.051], [2.238, 4.893, 15.196], [1.212, 9.176, 18.037], [5.1, 1.681, 19.653], [1.361, 3.615, 22.334], [5.202, 8.823, 19.752], [8.052, 7.114, 23.864], [5.242, 0.117, 23.812], [7.722, 5.366, 22.05], [3.925, 10.411, 19.795], [10.266, 1.828, 19.69], [7.724, 8.864, 22.051], [5.242, 3.617, 23.813], [3.945, 5.364, 23.439], [0.586, 7.022, 15.684], [0.87, 3.532, 20.191], [3.946, 1.864, 23.44], [1.988, 8.722, 16.139], [6.499, 7.114, 20.204], [10.447, 8.869, 21.851], [5.195, 5.37, 21.856], [5.91, 5.541, 18.07], [10.493, 3.616, 23.806], [2.801, 3.616, 23.861], [5.997, 3.59, 19.986], [0.905, 10.034, 15.06], [7.161, 3.689, 18.161], [3.939, 7.356, 19.603], [6.61, 0.114, 22.34], [9.291, 0.06, 19.788], [6.276, 8.723, 18.024], [8.558, 5.186, 18.307], [2.801, 0.115, 23.862], [9.485, 3.252, 13.385], [10.446, 1.87, 21.848], [2.474, 8.865, 22.047], [1.234, 0.196, 20.22], [9.197, 5.365, 23.436], [6.61, 3.616, 22.339], [5.195, 1.87, 21.855], [0.231, 1.32, 15.902], [0.821, 5.161, 17.444], [2.8, 7.115, 23.86], [0.058, 8.915, 19.687], [2.473, 5.365, 22.049], [8.619, 2.443, 18.807], [7.877, 10.333, 11.934], [10.319, 1.238, 10.79], [7.526, 2.327, 13.123], [6.174, 1.725, 17.889], [7.804, 0.103, 18.219], [5.187, 7.1, 15.955], [3.304, 10.118, 16.875], [0.59, 5.283, 10.463], [7.424, 7.625, 12.074], [4.439, 0.243, 14.255], [3.166, 4.744, 19.292], [9.216, 0.324, 16.609], [6.427, 4.053, 14.146], [9.055, 8.772, 15.065], [3.389, 8.366, 14.717], [9.164, 5.146, 16.072], [0.64, 10.465, 12.378], [4.4, 1.384, 16.058]]}, "structure_after_r2SCAN": {"cell_angstrom": [10.5, 10.5, 29.0], "elements": "O O Si Si O O O O O Si O O O Si Si Si O O Si O Si O O Si O Si O Si O O O O O O O Si Si O Si O Si Si Si O O O Si Si O Si O O O O Si O O Si O O O O O O Si O O O O O Si O Hf O O O O Hf Hf Hf O O O O O Hf O Hf O Hf O O O O Hf Hf O O Hf O O O Hf Hf Hf O O O O Hf O O Hf O O Hf Hf O O O O O O O O Hf O Hf O O O O Hf O O O Hf Hf O Hf O O Hf O O O O O O Y Sr O Y O O O O Y Sr O Y Y Y", "tags": "0101110001010011111010110011101101100000001000010100000110111011010100112212122211112121211122221212111212221122211211221221111211121221222112121111111111111111111", "positions_angstrom": [[4.548, 9.423, 6.178], [9.927, 3.496, 9.215], [1.286, 8.733, 8.787], [0.426, 2.255, 9.747], [2.87, 3.803, 12.861], [4.114, 2.751, 10.825], [8.358, 1.677, 8.348], [8.595, 7.397, 7.641], [8.01, 4.345, 7.453], [4.049, 6.651, 10.127], [7.079, 8.586, 5.688], [2.143, 1.433, 12.22], [4.397, 6.359, 8.565], [4.321, 5.8, 7.068], [5.932, 7.069, 12.389], [4.047, 9.339, 13.527], [9.765, 8.677, 12.472], [9.945, 3.121, 15.099], [7.83, 0.645, 13.182], [0.946, 1.65, 8.33], [9.274, 7.304, 9.112], [2.76, 8.645, 8.099], [5.991, 1.427, 9.594], [1.434, 5.932, 16.07], [8.089, 6.135, 5.462], [7.242, 4.876, 6.109], [2.911, 9.465, 12.314], [4.395, 1.697, 9.63], [5.22, 8.46, 12.848], [6.336, 0.711, 5.206], [5.772, 6.027, 13.616], [4.075, 8.28, 10.269], [6.229, 2.314, 7.245], [4.317, 3.472, 14.986], [2.114, 2.192, 15.121], [0.662, 1.818, 6.719], [0.393, 9.435, 6.112], [3.767, 2.085, 8.18], [6.037, 2.273, 5.648], [2.039, 2.406, 6.143], [8.977, 3.139, 7.917], [6.831, 1.205, 8.246], [3.168, 9.487, 10.712], [0.237, 0.528, 5.813], [6.647, 10.227, 7.625], [4.456, 2.57, 5.507], [3.451, 2.866, 6.762], [8.437, 8.756, 11.563], [1.895, 8.942, 5.67], [2.673, 2.778, 11.62], [9.952, 2.892, 6.634], [6.951, 3.549, 5.136], [3.434, 4.455, 7.045], [9.718, 8.455, 5.519], [8.378, 7.651, 6.054], [2.644, 6.049, 10.544], [1.668, 3.194, 10.336], [3.227, 8.516, 6.525], [8.794, 8.609, 9.969], [8.268, 4.704, 13.751], [3.712, 0.313, 10.05], [3.613, 6.975, 6.198], [2.604, 6.849, 16.68], [5.316, 6.288, 11.093], [6.135, 9.835, 6.128], [9.12, 5.976, 9.932], [0.512, 7.299, 8.963], [0.09, 4.214, 12.205], [0.296, 9.447, 7.725], [5.799, 5.492, 6.502], [2.752, 3.546, 14.477], [1.567, 9.396, 10.238], [1.072, 0.022, 22.058], [4.906, 8.776, 21.579], [7.599, 6.862, 16.078], [10.203, 0.026, 23.531], [0.771, 7.033, 19.894], [8.909, 1.772, 23.158], [1.071, 7.022, 22.057], [8.909, 8.77, 23.161], [9.49, 1.023, 13.539], [7.236, 10.332, 14.384], [6.193, 0.054, 19.888], [3.387, 1.955, 18.122], [4.952, 7.025, 23.537], [4.579, 5.517, 19.487], [7.763, 0.022, 23.586], [1.046, 5.182, 19.139], [2.184, 1.772, 21.774], [7.345, 6.897, 18.051], [7.053, 3.751, 15.942], [0.6, 1.548, 17.67], [10.204, 7.025, 23.531], [7.763, 3.523, 23.585], [3.656, 8.771, 23.162], [6.32, 7.022, 22.063], [8.809, 8.148, 18.372], [10.156, 5.278, 21.574], [2.18, 0.35, 18.306], [7.432, 1.772, 21.775], [2.029, 4.894, 15.006], [1.003, 9.129, 17.779], [4.875, 1.596, 19.409], [1.071, 3.522, 22.057], [4.958, 8.74, 19.471], [7.763, 7.021, 23.588], [4.952, 0.024, 23.536], [7.432, 5.273, 21.774], [3.69, 10.331, 19.54], [9.999, 1.743, 19.419], [7.434, 8.772, 21.775], [4.952, 3.524, 23.537], [3.656, 5.272, 23.163], [0.39, 7.021, 15.43], [0.607, 3.436, 19.926], [3.656, 1.771, 23.164], [1.849, 8.698, 15.926], [6.246, 7.025, 19.936], [10.157, 8.776, 21.574], [4.906, 5.277, 21.58], [5.669, 5.436, 17.809], [10.203, 3.524, 23.529], [2.511, 3.523, 23.585], [5.756, 3.504, 19.735], [0.799, 10.008, 14.805], [6.918, 3.609, 17.898], [3.701, 7.275, 19.325], [6.321, 0.021, 22.064], [9.047, -0.037, 19.484], [6.048, 8.629, 17.757], [8.313, 5.091, 18.071], [2.511, 0.022, 23.586], [9.348, 3.18, 13.172], [10.156, 1.777, 21.572], [2.185, 8.772, 21.771], [0.974, 0.116, 19.962], [8.908, 5.272, 23.159], [6.32, 3.523, 22.063], [4.905, 1.778, 21.579], [0.044, 1.27, 15.665], [0.539, 5.144, 17.199], [2.51, 7.022, 23.584], [-0.176, 8.832, 19.402], [2.184, 5.272, 21.773], [8.36, 2.35, 18.534], [7.814, 10.259, 11.791], [10.285, 1.305, 10.82], [7.387, 2.219, 12.902], [5.92, 1.634, 17.619], [7.565, 0.012, 17.919], [4.965, 6.855, 15.759], [3.091, 10.133, 16.664], [0.608, 5.303, 10.49], [7.446, 7.564, 12.07], [4.429, 0.245, 14.141], [2.886, 4.69, 19.019], [9.082, 0.228, 16.397], [6.24, 3.917, 13.878], [8.91, 8.657, 14.897], [3.351, 8.352, 14.613], [8.932, 5.061, 15.829], [0.64, 10.433, 12.359], [4.219, 1.401, 15.923]]}, "run_times": ["melt and quench of 2 cells with the learned potential PET-MAD, 64 runs (163 atoms): 2,223 to 6,086 s each on 4 vCPUs (AMD EPYC, Intel Xeon).", "r²SCAN relaxation, 128 runs (163 atoms): 107 to 1,267 s each on 16 vCPUs (AMD EPYC, Intel Xeon).", "HSE06 single point, 4 runs (163 atoms): 440 to 743 s each on 16 vCPUs (AMD EPYC)."]}